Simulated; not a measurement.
{"formula": "Li4CuNi3O8", "space_group": "C2/m", "property": "band gap", "method": {"name": "HSE06, without phonons or spin–orbit coupling", "program": "dft", "known_error": "In our tests on 44 magnetic insulators of 3d metals, HSE06 missed the measured gap, mostly an edge of absorption, by 0.7 eV on average, and was usually too wide."}, "notes": ["Whether the gap is direct is left open, since the calculated cell is nearly 4 copies of a smaller one, whose bands it folds together.", "HSE06 can hold up moments and open a false gap in a compound that is really a metal, as many with one d electron or a mixed valence are.", "The remaining notes are on the crystal's structure and ground state.", "r²SCAN binds monovalent Cu in oxides too weakly against divalent Cu and the metal, by about 0.1 eV for each Cu atom in our test against measurement. So it makes Cu₂O unstable against CuO and Cu, though the real one is stable.", "r²SCAN+U can choose the wrong magnetic order, or give one to a crystal that really has none."], "values": {"band_gap_eV": 1.92, "gap_type": null, "least_direct_gap_eV": null, "sizes_of_the_largest_moments_within_atomic_spheres_μB": {"Ni": 0.9, "O": 0.12}}, "structure": {"cell": {"a": 10.371, "b": 5.504, "c": 5.651, "beta": 122.2}, "sites": [["Li", "2a", 0, 0, 0], ["Li", "2b", 0, 0.5, 0], ["Li", "4f", 0.25, 0.25, 0.5], ["Cu", "2c", 0, 0, 0.5], ["Ni", "2d", 0, 0.5, 0.5], ["Ni", "4e", 0.25, 0.25, 0], ["O", "4i", 0.2546, 0, 0.2358], ["O", "4i", 0.2736, 0, 0.7996], ["O", "8j", 0.0044, 0.2441, 0.7271]], "relaxed_in": "r²SCAN+U (U = 2.4 eV on Ni)", "starting_structure": "a calculated one from the Materials Project"}, "ground_state": {"method": "r²SCAN+U", "program": "dft", "energy_above_hull_meV_per_atom": 29, "band_gap_eV": 0.38, "magnetic_order": "ferrimagnetic"}, "run_times": {"this_property": ["HSE06 single point with band energies (16 atoms, 48 k-points, bands at 7 k-points, spin-polarised): 47 s on 16 vCPUs (Intel Xeon)."]}}